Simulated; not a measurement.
{"formula": "K3HoBr6", "space_group": "P2_1/c", "property": "Bader charges", "method": {"name": "r²SCAN+rVV10, with Bader's analysis of the density", "program": "our DFT code", "known_error": "In our tests on ten compounds of lanthanides with 4f in the core, our DFT code's charge on the lanthanide was 0.03 to 0.08 e higher than VASP's, and no other element's differed by more."}, "notes": ["A Bader charge is not an oxidation state: in a salt it's usually smaller, and in an alloy it also counts how the atoms share the space.", "Our own script averages the atoms' charges, and gives any maximum of the density on a bond between two like atoms of a non-metal or metalloid to those atoms.", "The remaining notes are on the crystal's structure and ground state.", "Ho is calculated as trivalent, with its 4f electrons held in the core, so their moment and levels are left out. Its PAW file is pslibrary's, regenerated with an added f projector that was set by agreement with VASP.", "The gap in r²SCAN+rVV10 is usually too narrow, but the 4f levels that are left out, above all Pr's and Tb's, can really lie inside a wide gap, and make the real one narrower still."], "values": {"mean_charges_e": {"K": 0.85, "Ho": 2.04, "Br": -0.77}, "mean_basin_volumes_Å3": {"K": 22.0, "Ho": 15.4, "Br": 43.5}}, "structure": {"cell": {"a": 7.507, "b": 8.305, "c": 13.126, "beta": 123}, "sites": [["K", "2a", 0, 0, 0], ["K", "4e", 0.2081, 0.0933, 0.7471], ["Ho", "2d", 0.5, 0, 0.5], ["Br", "4e", 0.138, 0.1689, 0.4422], ["Br", "4e", 0.2726, 0.7124, 0.4278], ["Br", "4e", 0.4044, 0.0511, 0.2667]], "relaxed_in": "r²SCAN+rVV10", "starting_structure": "a calculated one from the Open Quantum Materials Database"}, "ground_state": {"method": "r²SCAN+rVV10", "program": "our DFT code", "energy_above_hull_meV_per_atom": 11, "magnetic_order_without_4f_moments": "none"}, "run_times": {"this_property": ["Our DFT code, r²SCAN+rVV10 single point with Bader charges (20 atoms, 60 k-points): 19 s on 16 vCPUs (Intel Xeon)."]}}